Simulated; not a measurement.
{"conductor": "W (bcc)", "boundary": "Σ13 (431)[-111] symmetric tilt boundary", "disorientation_deg": 27.8, "series": ["The resistance of grain boundaries in W (bcc): symmetric tilt about [-111]", "The resistance of the Σ13 (431)[-111] symmetric tilt boundary in cubic conductors"], "method": "Landauer transmission at zero bias between two semi-infinite perfect crystals, from plane-wave PAW DFT in our DFT code, in r²SCAN, PBEsol, LAK (the meta-GGA of Lebeda, Aschebrock and Kümmel) and PBEsol+SOC (with spin–orbit coupling), all on one structure. The junction's potential comes from a slab of 78 atoms, with about 15 Å or more of each crystal, k-points that span 38 Å or more, a Gaussian smearing of 0.1 eV and no search for lower electronic states. The program then solved that slab again with Fermi–Dirac occupations at 300 K, on k-points that it chose for an error of 1% in the resistance (262 inequivalent ones in r²SCAN, where the table of runs counts the first run's). Each crystal's potential comes from a bulk run of its own. The plane waves fade out smoothly around 330 eV in r²SCAN, 330 eV in PBEsol, 570 eV in LAK and 330 eV in PBEsol+SOC. The conductance per area, G, is averaged over the electrons' energies at 300 K, with the atoms at rest, and is summed over 1,793 inequivalent k-points in r²SCAN, which the program refined. With G₁ and G₂ the perfect crystals' ballistic conductances, the specific resistance is 1/G − (1/G₁ + 1/G₂)/2, a formula that takes the arriving electrons' directions to be randomised. 1 fΩ m² is 10⁻¹⁵ Ω m².", "structure_found_by": "The clean boundary is flat, ordered and at 0 K. 2,739 trials on interatomic potentials, ranked by the learned potential PET-MAD, proposed its forms. r²SCAN relaxed the best in a periodic bicrystal, whose boundaries are about 13 Å apart, and this is the lowest that ended soundly, or the simplest that ties with it. It was then set between two perfect crystals at r²SCAN's lattice, which were held at the offset of that bicrystal's grains, and r²SCAN relaxed the 19 Å between them again, in a slab with about 7 Å or more of each.", "tests": "On 15 ordered grain boundaries in 11 conductors, 25 Å of each crystal in the slab changed the resistance by at most 0.5%. Relaxing a region about 10 Å thicker around each of those boundaries changed its resistance by at most 2%. As a second code, SIESTA with TBtrans repeated 200 of our smaller ordered boundaries in PBEsol, on the same structures and by the same formula. Of those, 95 had a guest, and 183 were drawn at random. It gave no result on 2 more. Our DFT code's whole resistance differed from SIESTA's by a median 1.3%, and by at most 20%.", "lab_check": "This method missed its lab check. As a share of what measured polycrystals show for each boundary crossed, which is itself uncertain by up to twofold, the median resistance of clean coincidence boundaries was about 90% in Al, 20% in Cu and 20% in Ni. Against less certain measurements it was about 50% in Au and 80% in Mo. Aluminium's coherent twin resisted 9 times as much as in its one measurement, in each of two programs. Earlier studies by this method missed too, as real boundaries in bulk metals resisted more than the calculated ones.", "doubts": ["Some of these results are doubtful; see the notes after them."], "results": {"r²SCAN": {"specific_resistance_fOhm_m2": 1.48, "conductance_per_fOhm_m2": 0.3709, "perfect_crystal's_ballistic_conductance_per_fOhm_m2": 0.824, "percent_of_channels_reflected": 55.0, "program's_estimate_of_the_k_sum's_error_in_the_conductance_percent": 0.7}, "PBEsol": {"specific_resistance_fOhm_m2": 1.32, "conductance_per_fOhm_m2": 0.4134, "perfect_crystal's_ballistic_conductance_per_fOhm_m2": 0.907, "percent_of_channels_reflected": 54.4, "program's_estimate_of_the_k_sum's_error_in_the_conductance_percent": 0.7}, "LAK": {"specific_resistance_fOhm_m2": 1.89, "conductance_per_fOhm_m2": 0.3049, "perfect_crystal's_ballistic_conductance_per_fOhm_m2": 0.719, "percent_of_channels_reflected": 57.6, "program's_estimate_of_the_k_sum's_error_in_the_conductance_percent": 0.7}, "PBEsol+SOC": {"specific_resistance_fOhm_m2": 1.55, "conductance_per_fOhm_m2": 0.351, "perfect_crystal's_ballistic_conductance_per_fOhm_m2": 0.77, "percent_of_channels_reflected": 54.4, "program's_estimate_of_the_k_sum's_error_in_the_conductance_percent": 0.8}}, "range_across_methods_as_percent_of_their_mean": 36.6, "resistivity_that_one_such_boundary_across_a_line_every_10_nm_would_add_uOhm_cm": {"r²SCAN": 14.8, "PBEsol": 13.2, "LAK": 18.9, "PBEsol+SOC": 15.5}, "copper_calculated_likewise": {"boundary": "Σ5 (210)[001] symmetric tilt boundary", "specific_resistance_fOhm_m2": {"r²SCAN": 0.142, "PBEsol": 0.14, "LAK": 0.146}, "this_boundary's_over_that": {"r²SCAN": 10, "PBEsol": 9.4, "LAK": 13}}, "the_boundary": {"about": "In r²SCAN, for the clean boundary in the periodic bicrystal. A bond joins atoms within 3.83 Å. An atom is disturbed if its neighbours lie, as a root mean square, over a tenth of the shortest bond from their places in either grain.", "lattice_constants_A": [3.169, 3.169, 3.169], "energy_J_m2": 2.544, "excess_volume_A3_per_A2": 0.31, "repeat's_area_A2": 25.6, "the_boundary's_plane_is": "a glide plane", "disturbed_atoms_per_nm2": 31.2, "net_bonds_missing_per_nm2": 7.8, "shortest_distances_A": {"bicrystal": {"W–W": 2.54}, "bulk": {"W–W": 2.74}}}, "its_electrons": {"method": "r²SCAN", "percent_reflected_at_0.15_eV_below_the_Fermi_level_at_it_and_0.15_eV_above": [54, 55, 57], "least_and_most_Bader_charge_e": {"between_the_crystals": {"W": [-0.18, 0.12]}, "in_the_lower_crystal": {"W": 0.01}}}, "structure": {"repeat_in_the_plane_A": [[2.7444, 0.0, 0.0], [0.9148, 9.3292, 0.0]], "lower_crystal": {"fills_the_heights_below_A": 3.262, "vectors_A": [[2.7444, 0.0, 0.0], [0.9148, 9.3292, 0.0], [-0.9148, 2.5117, 0.6215]], "atoms_A": [["W", 0.686, 1.076, 6.058]]}, "atoms_between_A": [["W", 2.523, 0.359, 3.568], ["W", 1.596, 2.87, 4.193], ["W", 0.685, 5.374, 4.815], ["W", 2.511, 7.882, 5.432], ["W", 0.686, 1.072, 6.043], ["W", 2.509, 3.594, 6.691], ["W", 1.613, 6.09, 7.301], ["W", 3.441, 8.604, 7.909], ["W", 1.594, 1.8, 8.519], ["W", 0.671, 4.314, 9.223], ["W", 2.543, 6.797, 9.762], ["W", 0.732, 0.024, 10.367], ["W", 2.385, 2.441, 10.981], ["W", 1.589, 5.059, 11.784], ["W", 0.826, 7.657, 12.117], ["W", 0.369, 2.992, 13.359], ["W", 1.132, 0.395, 13.692], ["W", 2.843, 7.105, 14.495], ["W", 1.19, 4.689, 15.11], ["W", 2.086, 2.133, 15.714], ["W", 1.128, 8.978, 16.254], ["W", 2.052, 6.465, 16.957], ["W", 2.983, 3.939, 17.568], ["W", 1.156, 1.425, 18.176], ["W", 2.967, 8.258, 18.785], ["W", 1.143, 5.736, 19.433], ["W", 2.054, 3.217, 20.044], ["W", 0.228, 0.709, 20.662], ["W", 2.054, 7.535, 21.283], ["W", 2.98, 5.024, 21.909]], "upper_crystal": {"fills_the_heights_above_A": 22.215, "vectors_A": [[-2.7444, 0.0, 0.0], [-0.9148, -9.3292, 0.0], [0.9148, -2.5117, 0.6215]], "atoms_A": [["W", 2.973, 8.253, 18.797]]}}, "notes_on_the_results": {"doubts": ["In the transmission's longer slab r²SCAN leaves a force of 0.11 eV/Å on a relaxed atom."]}, "run_times": ["r²SCAN relaxation between two leads, in our DFT code (52 atoms): 14 s on one H200.", "r²SCAN transmission in our DFT code (78 atoms): 198 s on one H200.", "PBEsol transmission in our DFT code (78 atoms): 156 s on one H200.", "LAK transmission in our DFT code (78 atoms): 329 s on one H200.", "PBEsol+SOC transmission in our DFT code (78 atoms): 844 s on one H200."]}